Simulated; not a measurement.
{"formula": "Cr3P", "space_group": "Pm-3n", "property": "plasma frequency and Fermi velocity", "method": {"name": "r²SCAN", "program": "The DFT code and BoltzTraP2 26.3.1", "known_error": "In our tests on 28 metals, its plasma frequencies missed the measured ones by 13% in the median and were mostly too high, most of all in the magnets Fe and FeSn, at 1.7 and 2.6 times the measured."}, "notes": ["BoltzTraP2 interpolated the bands from 290 irreducible k-points. The sums over the Fermi surface are at 300 K, without spin–orbit coupling. The plasma frequency is Drude's, unscreened. All electrons are taken to have one mean free path λ, which isn't calculated. Correlations that make electrons heavier are left out.", "These are the figures of the magnetic order that is given, and can change much with that order.", "The remaining notes are on the crystal's structure and ground state.", "r²SCAN puts the magnetic metals Cr, Fe and Co too low in energy beside many of their compounds, so one that has been made can seem unstable, most of all where that element is among its competing phases."], "caution": "The crystal's structure or ground state is in some doubt; see the notes after the results.", "structure": {"cell": {"a": 4.425}, "sites": [["Cr", "6c", 0.25, 0, 0.5], ["P", "2a", 0, 0, 0]], "relaxed_in": "r²SCAN", "starting_structure": "a calculated one from the Alexandria database"}, "values": {"plasma_frequency_eV": 5.48, "rms_fermi_velocity_1e5_m_per_s": 4.4, "resistivity_times_mean_free_path_1e-16_ohm_m2": 7.27}, "ground_state": {"method": "r²SCAN", "program": "dft", "energy_above_hull_meV_per_atom": 128, "magnetic_order": "antiferromagnetic", "kind_of_order_is_decided_in_this_method": false}, "notes_on_the_results": {"notes": ["On their own k-mesh, these sums have 0.64 states per eV and atom at the Fermi level.", "The remaining notes are on the crystal's structure and ground state.", "Another structure of this formula, one built by analogy with a form of V₃P, in space group P4_2/n, lies 84 meV per atom below the crystal.", "Another structure of this formula, one from the Materials Project in space group I-4, lies 79 meV per atom below the crystal.", "The magnetic order is undecided, since the lowest states are too close to rank with confidence. DFT often gives a metal weak moments that the real one lacks, so this one's may not be real."]}, "run_times": {"this_property": ["r²SCAN single point with band energies, 3 runs (8 atoms, 11×11×11 k-mesh, spin-polarised): from 19 s (bands at 98 k-points) to 30 s (bands at 290 k-points) on 16 vCPUs (AMD EPYC), summing to 76 s.", "BoltzTraP2, band interpolation and Boltzmann transport, 2 runs (8 atoms, 16 bands): 6 s (98 irreducible k-points) and 6 s (290 irreducible k-points) on 4 vCPUs (Intel Xeon).", "Together these used 21 vCPU-minutes."]}}